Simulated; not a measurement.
{"material": "amorphous Ga₂Si₂O₇ on monolayer WSe₂", "family": "amorphous insulators on monolayer channels", "design": {"channel": "WSe2", "host": "Ga", "guest": "Si", "share": 0.5, "nitrogen": 0}, "what": "one periodic stack of amorphous Ga₂Si₂O₇ and monolayer WSe₂, with two interfaces", "formula": "Ga26W12H8O95Se24Si26", "method": "A stack is periodic, with one perfect trigonal prismatic sheet of 12 formula units between the two faces of a film of the insulator. The film was melted and quenched alone by the learned potential PET-MAD, with every mass set to 25 u, and four hydrogens on each face, which extra anions balance (two H₂O in an oxide). Restraints kept it within 21 Å, the anions apart, and each hydrogen on an anion near its face. That potential, with D3's dispersion, laid the sheet on the film and set the stack's height. Then r²SCAN+rVV10 relaxed its atoms for up to about eight steps at Γ, and r²SCAN at one other k-point lined up the sheet and the film's middle by the potentials at their atoms. The insulator's edges are medians over 6 cells of the glass alone, which PET-MAD quenched and r²SCAN relaxed. They are from PBE0 with 1/ε∞ of exact exchange, in one snapshot of PET-MAD's zero-point and 300 K vibrations. The sheet is cut from the 2H crystal, as r²SCAN+rVV10 relaxes that. Its edges are the free sheet's in HSE06, each moved as spin–orbit coupling moves r²SCAN's. The code is our DFT code, but for the crystal, the spin–orbit shifts and the glass's ε∞, which are VASP's.", "check_against_measurements": {"summary": "This method failed its check, against 20 barriers for holes by photoemission on MoS₂ and WS₂ of one or more layers. A change of insulator was 1.31 eV off (root mean square), where 0.5 was allowed and predicting no change gives 1.28. The values were 1.0 eV off, and the worst, one each of TiO₂ and ZnO, 2.5 eV. Three changes of channel on silica were 0.95 eV off, against 0.57. Six conduction edges by internal photoemission were from 0.4 eV too low to 1.4 eV too high. These figures are from before hydrogen was tethered to the anions in the melt. The channel's gap, which the barrier for electrons subtracts, is unchecked, as are the density, the permittivity and the bonds.", "properties": {}}, "caveats": ["The barriers rest on the dipoles of the film's faces, which the potential and the assumed amount of hydrogen set, and the standard errors leave that out. The potential feels no long-range field, and nothing keeps a film unpolarised. So a stack's barriers are for the film's middle, between faces whose own can differ by 2 eV. An insulator that is grown on a sheet may meet it quite differently, and its screening of the sheet's gap isn't included.", "A stack has a gap if r²SCAN gives it over 0.3 eV at its one k-point. The others are averaged in, and the mean is unsound if they are the majority.", "By our own rule, a cell is partly crystallised if its cations' strongest Bragg peak is over half a perfect crystal's. Glassy ones have 0.15 to 0.4 of it, and some lie between.", "The hybrid's gaps of these glasses can miss those of real films by about 2 eV either way. Silica's is 9.9 eV against a measured 8.9 (Afanas'ev and Stesmans, 2000).", "The quick quench leaves defects in some films, such as molecules of water, or silicon with under four anions."], "against_photoemission": "This very pair wasn't compared. In the check's SiO₂ on multilayer WSe₂, the insulator's conduction edge over the channel's valence edge is 0.41 eV below one group's measured value. This design may miss by another amount.", "this_stack": {"electron_barrier_ev": 0.042, "hole_barrier_ev": 5.033, "r2scan_gap_at_one_k_point_ev": 1.465}, "mean_of_all_stacks": {"electron_barrier_ev": 0.275, "hole_barrier_ev": 4.8, "percent_with_a_gap": 100.0}, "partly_crystallised": false, "strongest_bragg_peak_of_the_cations": 0.223, "closest_pair_across_without_hydrogen": {"atoms": "Se–O", "angstrom": 2.91}, "hydrogens_on_no_anion": 0, "oxygens_with_two_or_more_hydrogens": 1, "silicons_with_under_four_anions": 0, "quench_ps": 14.4, "structure_from_learned_potential": {"lattice_angstrom": [[11.424, 0.0, 0.0], [-5.712, 9.894, 0.0], [0.0, 0.0, 27.941]], "sites_fractional": [["W", 0.1613, 0.6768, 0.0562], ["Se", 0.8292, 0.3447, 0.9964], ["Se", 0.8285, 0.3437, 0.1154], ["W", 0.3297, 0.0109, 0.0566], ["Se", 0.9949, 0.6784, 0.9968], ["Se", 0.995, 0.6771, 0.1159], ["W", 0.1634, 0.1789, 0.0558], ["Se", 0.8287, 0.8445, 0.9978], ["Se", 0.8281, 0.8448, 0.1161], ["W", 0.3288, 0.5111, 0.0556], ["Se", 0.9952, 0.1771, 0.9967], ["Se", 0.996, 0.178, 0.1152], ["W", 0.4945, 0.8431, 0.0552], ["Se", 0.1619, 0.5108, 0.9964], ["Se", 0.1623, 0.5107, 0.1155], ["W", 0.4958, 0.3451, 0.056], ["Se", 0.1639, 0.0105, 0.9979], ["Se", 0.1627, 0.0132, 0.1154], ["W", 0.6617, 0.6776, 0.0563], ["Se", 0.3296, 0.3448, 0.9962], ["Se", 0.329, 0.3452, 0.1154], ["W", 0.8279, 0.0108, 0.0562], ["Se", 0.4958, 0.6768, 0.9958], ["Se", 0.4942, 0.6775, 0.1153], ["W", 0.6623, 0.1774, 0.0557], ["Se", 0.3275, 0.8438, 0.9965], ["Se", 0.3289, 0.8432, 0.1155], ["W", 0.8285, 0.5109, 0.0562], ["Se", 0.4952, 0.1774, 0.9967], ["Se", 0.4967, 0.1784, 0.1154], ["W", 0.9952, 0.8443, 0.0568], ["Se", 0.6626, 0.5118, 0.9966], ["Se", 0.6621, 0.5111, 0.1157], ["W", 0.9955, 0.3448, 0.056], ["Se", 0.6625, 0.0109, 0.9959], ["Se", 0.6593, 0.009, 0.1144], ["O", 0.12, 0.3013, 0.8106], ["Si", 0.8221, 0.9731, 0.7452], ["Ga", 0.219, 0.0329, 0.2476], ["Si", 0.0367, 0.3448, 0.6097], ["Ga", 0.6145, 0.9608, 0.3425], ["Ga", 0.6169, 0.258, 0.6821], ["Si", 0.1685, 0.3831, 0.6994], ["Ga", 0.8306, 0.8876, 0.3617], ["O", 0.5048, 0.3261, 0.6889], ["Si", 0.5312, 0.5644, 0.5784], ["O", 0.0251, 0.8281, 0.4377], ["O", 0.9174, 0.5042, 0.4399], ["O", 0.395, 0.5436, 0.3977], ["Si", 0.4263, 0.7958, 0.7837], ["O", 0.9663, 0.9039, 0.8257], ["O", 0.6426, 0.1695, 0.5532], ["O", 0.936, 0.6601, 0.5104], ["Si", 0.0522, 0.9602, 0.7774], ["O", 0.8697, 0.5647, 0.7801], ["O", 0.061, 0.6733, 0.6842], ["O", 0.1506, 0.8848, 0.2105], ["O", 0.8478, 0.8274, 0.5009], ["O", 0.1493, 0.2074, 0.5409], ["O", 0.5461, 0.6326, 0.6857], ["Ga", 0.1505, 0.768, 0.2539], ["Si", 0.7442, 0.8458, 0.4667], ["Ga", 0.5778, 0.6851, 0.7968], ["O", 0.1862, 0.6958, 0.6025], ["O", 0.8337, 0.9404, 0.423], ["O", 0.6246, 0.3674, 0.8267], ["O", 0.4673, 0.3594, 0.4547], ["Si", 0.0684, 0.201, 0.433], ["O", 0.0416, 0.3622, 0.7318], ["O", 0.0359, 0.9696, 0.3581], ["O", 0.6627, 0.9071, 0.4969], ["O", 0.7899, 0.1036, 0.2098], ["O", 0.2536, 0.3303, 0.7305], ["Si", 0.4868, 0.3386, 0.5094], ["O", 0.1459, 0.4377, 0.5671], ["O", 0.4227, 0.7951, 0.5483], ["Si", 0.1091, 0.9661, 0.4082], ["Ga", 0.2558, 0.5712, 0.443], ["Ga", 0.7872, 0.1769, 0.4358], ["O", 0.9061, 0.344, 0.8119], ["O", 0.4071, 0.9831, 0.4783], ["O", 0.7713, 0.5806, 0.6843], ["Ga", 0.5506, 0.1051, 0.7826], ["O", 0.8813, 0.4124, 0.5275], ["O", 0.2688, 0.5406, 0.6851], ["O", 0.7499, 0.9594, 0.6951], ["O", 0.4258, 0.9201, 0.362], ["O", 0.1419, 0.1244, 0.2698], ["Si", 0.3436, 0.9949, 0.3449], ["O", 0.5684, 0.5773, 0.8499], ["O", 0.3163, 0.267, 0.3594], ["O", 0.3061, 0.9136, 0.6925], ["O", 0.6463, 0.5444, 0.6038], ["Si", 0.5431, 0.4451, 0.8171], ["Ga", 0.9121, 0.2021, 0.3395], ["O", 0.2559, 0.9912, 0.3916], ["O", 0.7958, 0.9627, 0.878], ["O", 0.7859, 0.7182, 0.3439], ["O", 0.4109, 0.5666, 0.6091], ["O", 0.4165, 0.75, 0.4304], ["Ga", 0.8911, 0.6549, 0.3309], ["O", 0.8998, 0.2176, 0.5922], ["O", 0.6019, 0.7054, 0.5503], ["O", 0.6736, 0.252, 0.7453], ["O", 0.9487, 0.5444, 0.3465], ["Ga", 0.6739, 0.9678, 0.8391], ["O", 0.6401, 0.3861, 0.5237], ["O", 0.1341, 0.6077, 0.4951], ["O", 0.6472, 0.0333, 0.4054], ["O", 0.718, 0.866, 0.7863], ["O", 0.9411, 0.1911, 0.4598], ["O", 0.4434, 0.7884, 0.6581], ["O", 0.5874, 0.7898, 0.3573], ["O", 0.5964, 0.5401, 0.7677], ["Si", 0.418, 0.6312, 0.663], ["O", 0.3747, 0.0512, 0.7736], ["O", 0.5299, 0.9363, 0.7515], ["O", 0.3234, 0.5545, 0.5012], ["O", 0.6445, 0.1065, 0.8341], ["O", 0.3786, 0.344, 0.8129], ["Si", 0.9826, 0.283, 0.7828], ["Ga", 0.7765, 0.3848, 0.7943], ["O", 0.1281, 0.5133, 0.3965], ["Si", 0.2729, 0.9077, 0.7485], ["O", 0.619, 0.1017, 0.6583], ["O", 0.4033, 0.1452, 0.2295], ["Ga", 0.1598, 0.1563, 0.3326], ["Si", 0.8927, 0.8974, 0.8763], ["O", 0.6276, 0.7061, 0.4414], ["Si", 0.7622, 0.5213, 0.6288], ["O", 0.8175, 0.7433, 0.8961], ["Si", 0.9722, 0.4708, 0.3918], ["Ga", 0.2033, 0.0934, 0.5273], ["O", 0.7252, 0.3665, 0.6325], ["O", 0.0068, 0.4541, 0.6355], ["O", 0.8732, 0.3029, 0.3828], ["Si", 0.9792, 0.811, 0.495], ["O", 0.6299, 0.0658, 0.2873], ["O", 0.4503, 0.1464, 0.3275], ["Ga", 0.3236, 0.8569, 0.6343], ["O", 0.6556, 0.9419, 0.5909], ["Ga", 0.2376, 0.381, 0.5247], ["O", 0.1135, 0.8677, 0.7578], ["O", 0.8053, 0.0174, 0.3305], ["Ga", 0.4724, 0.9343, 0.4312], ["O", 0.6939, 0.2691, 0.2392], ["O", 0.1127, 0.3013, 0.6493], ["Si", 0.7217, 0.3044, 0.5185], ["Si", 0.7647, 0.1803, 0.254], ["O", 0.107, 0.9164, 0.5263], ["O", 0.1206, 0.0898, 0.4423], ["O", 0.0553, 0.2097, 0.3729], ["O", 0.8828, 0.1202, 0.7716], ["Si", 0.971, 0.5467, 0.4945], ["Si", 0.0408, 0.6074, 0.6318], ["Ga", 0.9272, 0.6348, 0.7246], ["O", 0.4413, 0.4286, 0.5436], ["Si", 0.2351, 0.2744, 0.7852], ["Si", 0.5819, 0.8377, 0.5481], ["O", 0.6966, 0.2422, 0.466], ["O", 0.3699, 0.9939, 0.5943], ["Si", 0.5148, 0.6987, 0.4043], ["O", 0.961, 0.6925, 0.2694], ["Ga", 0.5396, 0.1731, 0.273], ["O", 0.0183, 0.9855, 0.9135], ["Ga", 0.7225, 0.1206, 0.6032], ["O", 0.306, 0.4936, 0.8983], ["O", 0.9055, 0.2676, 0.2823], ["O", 0.4302, 0.6659, 0.7639], ["O", 0.5003, 0.8161, 0.8358], ["O", 0.9457, 0.9445, 0.7358], ["Ga", 0.5806, 0.5006, 0.7038], ["Ga", 0.3603, 0.3713, 0.4106], ["Ga", 0.4507, 0.0412, 0.5383], ["O", 0.1712, 0.1129, 0.7851], ["O", 0.9134, 0.6109, 0.6065], ["O", 0.204, 0.3403, 0.4492], ["O", 0.2819, 0.7868, 0.7778], ["Ga", 0.2549, 0.635, 0.5474], ["O", 0.3897, 0.1792, 0.5262], ["O", 0.2417, 0.9218, 0.299], ["O", 0.2097, 0.6523, 0.2544], ["Ga", 0.5863, 0.9421, 0.6884], ["H", 0.9341, 0.7456, 0.2502], ["H", 0.8796, 0.1161, 0.2086], ["H", 0.1539, 0.5758, 0.2746], ["H", 0.4267, 0.1486, 0.1957], ["H", 0.0856, 0.071, 0.9007], ["H", 0.7304, 0.6782, 0.882], ["H", 0.3939, 0.5287, 0.8832], ["H", 0.2417, 0.454, 0.8725]]}, "structure_after_r2scan": {"lattice_angstrom": [[11.424, 0.0, 0.0], [-5.712, 9.894, 0.0], [0.0, 0.0, 27.941]], "sites_fractional": [["W", 0.161, 0.6936, 0.0587], ["Se", 0.8286, 0.3611, 0.9983], ["Se", 0.8284, 0.3602, 0.1182], ["W", 0.3283, 0.0263, 0.0593], ["Se", 0.9944, 0.695, 0.999], ["Se", 0.9938, 0.6925, 0.1186], ["W", 0.1631, 0.1948, 0.0588], ["Se", 0.8281, 0.8606, 0.9999], ["Se", 0.8273, 0.8607, 0.1191], ["W", 0.3277, 0.5268, 0.0582], ["Se", 0.995, 0.1936, 0.9991], ["Se", 0.9952, 0.1946, 0.1178], ["W", 0.4935, 0.8593, 0.0577], ["Se", 0.1614, 0.5278, 0.9984], ["Se", 0.1615, 0.5271, 0.1183], ["W", 0.4946, 0.3616, 0.0586], ["Se", 0.1632, 0.0268, 0.0], ["Se", 0.1625, 0.0294, 0.1188], ["W", 0.6613, 0.694, 0.0589], ["Se", 0.3284, 0.3605, 0.9984], ["Se", 0.3285, 0.3616, 0.1186], ["W", 0.8269, 0.0266, 0.0588], ["Se", 0.495, 0.6928, 0.9982], ["Se", 0.4937, 0.6938, 0.1181], ["W", 0.6626, 0.1939, 0.058], ["Se", 0.3267, 0.8603, 0.9986], ["Se", 0.3285, 0.8591, 0.1185], ["W", 0.8278, 0.5267, 0.0585], ["Se", 0.4942, 0.1937, 0.999], ["Se", 0.4966, 0.1949, 0.1175], ["W", 0.9949, 0.8611, 0.0595], ["Se", 0.6614, 0.5277, 0.9988], ["Se", 0.6617, 0.5274, 0.1185], ["W", 0.995, 0.3616, 0.0583], ["Se", 0.6616, 0.0267, 0.9981], ["Se", 0.6579, 0.025, 0.1172], ["O", 0.117, 0.294, 0.8086], ["Si", 0.8175, 0.9667, 0.744], ["Ga", 0.2179, 0.0246, 0.2448], ["Si", 0.0397, 0.339, 0.6084], ["Ga", 0.6187, 0.9584, 0.3419], ["Ga", 0.6179, 0.2577, 0.6805], ["Si", 0.17, 0.3779, 0.6983], ["Ga", 0.8349, 0.8851, 0.3615], ["O", 0.5078, 0.3288, 0.6855], ["Si", 0.5345, 0.5624, 0.5785], ["O", 0.0286, 0.824, 0.4383], ["O", 0.9215, 0.4998, 0.4406], ["O", 0.3987, 0.5411, 0.3986], ["Si", 0.4223, 0.7919, 0.7819], ["O", 0.9594, 0.8928, 0.8245], ["O", 0.6457, 0.1662, 0.5536], ["O", 0.9372, 0.6561, 0.5105], ["Si", 0.0443, 0.951, 0.7765], ["O", 0.8677, 0.5605, 0.7788], ["O", 0.064, 0.6638, 0.6846], ["O", 0.1451, 0.8736, 0.2098], ["O", 0.8516, 0.8253, 0.5012], ["O", 0.1576, 0.2032, 0.5412], ["O", 0.5496, 0.6338, 0.6845], ["Ga", 0.1468, 0.7575, 0.2525], ["Si", 0.7479, 0.8436, 0.4669], ["Ga", 0.5734, 0.6803, 0.7962], ["O", 0.1887, 0.6888, 0.6024], ["O", 0.8366, 0.9372, 0.4231], ["O", 0.6218, 0.3633, 0.825], ["O", 0.4718, 0.358, 0.4554], ["Si", 0.0722, 0.196, 0.4325], ["O", 0.0404, 0.3547, 0.7294], ["O", 0.0376, 0.9642, 0.3579], ["O", 0.6673, 0.9059, 0.4969], ["O", 0.7893, 0.0944, 0.2132], ["O", 0.2545, 0.3252, 0.7294], ["Si", 0.4921, 0.3365, 0.5099], ["O", 0.1482, 0.4312, 0.5656], ["O", 0.4254, 0.7926, 0.5471], ["Si", 0.1115, 0.9606, 0.4077], ["Ga", 0.2606, 0.5717, 0.4431], ["Ga", 0.7915, 0.1732, 0.4355], ["O", 0.9035, 0.3386, 0.8088], ["O", 0.4117, 0.9816, 0.4776], ["O", 0.7773, 0.5842, 0.6844], ["Ga", 0.5437, 0.1024, 0.7811], ["O", 0.8858, 0.4096, 0.5283], ["O", 0.2693, 0.5359, 0.684], ["O", 0.7479, 0.9582, 0.6935], ["O", 0.4287, 0.9158, 0.3612], ["O", 0.1487, 0.1195, 0.2705], ["Si", 0.3429, 0.9864, 0.3431], ["O", 0.5621, 0.5714, 0.8487], ["O", 0.321, 0.2636, 0.3609], ["O", 0.2999, 0.9116, 0.6901], ["O", 0.6511, 0.5445, 0.6037], ["Si", 0.5389, 0.4402, 0.8161], ["Ga", 0.9182, 0.2005, 0.339], ["O", 0.2564, 0.9826, 0.3905], ["O", 0.7979, 0.9678, 0.8738], ["O", 0.7894, 0.7142, 0.3463], ["O", 0.413, 0.5651, 0.6084], ["O", 0.4198, 0.7485, 0.4306], ["Ga", 0.8926, 0.6508, 0.3302], ["O", 0.9024, 0.2107, 0.5913], ["O", 0.6043, 0.7026, 0.5498], ["O", 0.6685, 0.2485, 0.7437], ["O", 0.9513, 0.5426, 0.3477], ["Ga", 0.6694, 0.9663, 0.8376], ["O", 0.6457, 0.3842, 0.5235], ["O", 0.1377, 0.6064, 0.4959], ["O", 0.6503, 0.0315, 0.405], ["O", 0.7115, 0.8601, 0.7841], ["O", 0.9455, 0.1873, 0.4595], ["O", 0.4415, 0.7853, 0.6573], ["O", 0.5916, 0.7878, 0.358], ["O", 0.5921, 0.5354, 0.7666], ["Si", 0.4189, 0.629, 0.6626], ["O", 0.3665, 0.0443, 0.772], ["O", 0.5242, 0.9335, 0.7497], ["O", 0.3266, 0.5511, 0.501], ["O", 0.6402, 0.105, 0.8316], ["O", 0.3752, 0.335, 0.8115], ["Si", 0.9807, 0.2769, 0.7808], ["Ga", 0.7741, 0.381, 0.793], ["O", 0.1322, 0.5107, 0.3975], ["Si", 0.2667, 0.9015, 0.7464], ["O", 0.6169, 0.0991, 0.6568], ["O", 0.4027, 0.1315, 0.2279], ["Ga", 0.1668, 0.1528, 0.3326], ["Si", 0.8914, 0.8986, 0.8756], ["O", 0.6297, 0.7035, 0.4424], ["Si", 0.7678, 0.5232, 0.6293], ["O", 0.8143, 0.7463, 0.8966], ["Si", 0.9761, 0.4678, 0.3922], ["Ga", 0.2116, 0.0871, 0.5325], ["O", 0.7307, 0.3679, 0.6323], ["O", 0.0083, 0.4474, 0.634], ["O", 0.8792, 0.3006, 0.3832], ["Si", 0.9825, 0.8079, 0.4954], ["O", 0.634, 0.0643, 0.2879], ["O", 0.4469, 0.1383, 0.3258], ["Ga", 0.3219, 0.8526, 0.6333], ["O", 0.6567, 0.9383, 0.5907], ["Ga", 0.2411, 0.3757, 0.5235], ["O", 0.1037, 0.8558, 0.7553], ["O", 0.8098, 0.0158, 0.3315], ["Ga", 0.4747, 0.9332, 0.4294], ["O", 0.6979, 0.2699, 0.2415], ["O", 0.1173, 0.297, 0.6478], ["Si", 0.7264, 0.3013, 0.519], ["Si", 0.769, 0.1803, 0.2546], ["O", 0.1098, 0.9118, 0.5271], ["O", 0.1232, 0.0847, 0.4412], ["O", 0.0609, 0.2071, 0.3726], ["O", 0.8803, 0.1142, 0.77], ["Si", 0.9743, 0.5438, 0.495], ["Si", 0.0432, 0.601, 0.6319], ["Ga", 0.9369, 0.6439, 0.7259], ["O", 0.4457, 0.4264, 0.5438], ["Si", 0.2317, 0.2658, 0.784], ["Si", 0.5846, 0.8348, 0.5477], ["O", 0.7022, 0.2387, 0.4666], ["O", 0.3621, 0.9852, 0.5914], ["Si", 0.518, 0.6965, 0.4047], ["O", 0.9556, 0.6833, 0.2685], ["Ga", 0.5391, 0.1662, 0.2715], ["O", 0.0184, 0.9931, 0.9105], ["Ga", 0.7257, 0.1169, 0.6036], ["O", 0.2981, 0.4949, 0.8978], ["O", 0.9095, 0.2704, 0.2833], ["O", 0.4277, 0.6629, 0.7621], ["O", 0.4958, 0.8151, 0.8339], ["O", 0.9384, 0.934, 0.7345], ["Ga", 0.5853, 0.5021, 0.7028], ["Ga", 0.3639, 0.369, 0.4115], ["Ga", 0.456, 0.0373, 0.5377], ["O", 0.165, 0.1037, 0.7821], ["O", 0.9189, 0.6104, 0.6066], ["O", 0.2074, 0.3347, 0.4501], ["O", 0.2767, 0.7806, 0.7749], ["Ga", 0.2585, 0.6302, 0.5476], ["O", 0.3973, 0.1773, 0.5268], ["O", 0.2411, 0.9108, 0.2979], ["O", 0.1977, 0.6367, 0.2593], ["Ga", 0.5841, 0.9399, 0.6876], ["H", 0.9269, 0.7327, 0.2479], ["H", 0.8757, 0.1319, 0.1972], ["H", 0.1217, 0.5468, 0.2633], ["H", 0.4286, 0.1468, 0.1939], ["H", 0.0366, 0.085, 0.9122], ["H", 0.7281, 0.6793, 0.8831], ["H", 0.3866, 0.5238, 0.8843], ["H", 0.2355, 0.4453, 0.8724]]}, "definitions": "The barrier for holes is the channel's valence edge less the insulator's, and that for electrons is the insulator's conduction edge less the channel's. By our own rule, the glass's valence edge passes over one filled level for every 20 anions, which in oxides usually puts it 0.2 to 0.7 eV under the highest, and with nitrogen can put it further. Its conduction edge passes over up to as many empty levels that are spread over fewer than ten atoms.", "run_times": ["r²SCAN and HSE06 on the channel in our DFT code, 2 runs (3 to 12 atoms): 24 to 45 s each on 16 vCPUs (AMD EPYC, Intel Xeon).", "melt, quench and vibrations of the glass with PET-MAD, 6 runs (121 atoms): 2,472 to 2,570 s each on 4 vCPUs (AMD EPYC).", "r²SCAN relaxation of the glass in our DFT code, 6 runs (121 atoms): 271 to 536 s each on 16 vCPUs (AMD EPYC, Intel Xeon).", "levels of the glass in our DFT code, once with HSE06 and twice with dielectric-dependent PBE0, 6 runs (121 atoms): 306 to 722 s each on 16 vCPUs (AMD EPYC).", "melt and quench of the film with PET-MAD, 16 runs (155 atoms): 1,133 to 2,859 s each on 4 vCPUs (AMD EPYC, Intel Xeon).", "relaxation of the sheet on the film with PET-MAD and D3, 16 runs (191 atoms): 289 to 915 s each on 4 vCPUs (AMD EPYC, Intel Xeon).", "r²SCAN+rVV10 relaxation of the stack in our DFT code, 16 runs (191 atoms): 80 to 355 s each on 16 vCPUs (AMD EPYC, Intel Xeon)."]}